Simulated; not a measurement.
{"formula": "Tl6SeI4", "space_group": "P4/mnc", "property": "an insulator's band gap by Slater's half-occupation idea, a semilocal stand-in for GW", "method": {"name": "the DFT-1/2 method, starting from the crystal as relaxed in r²SCAN+rVV10", "program": "VASP 6.6.1; Quantum ESPRESSO 7.5 for the free atoms' tabulated potentials", "run_in": "PBEsol-1/2", "in_general": "Ferreira, Marques and Teles's method (2008) adds to PBEsol the change in an atom's potential on losing half an electron, cut off to give the widest gap. It is self-consistent, without spin–orbit coupling. Against Tran and Blaha's measured gaps (2017), ours average 0.3 eV too wide for 32 semiconductors (at worst 1.0), and too narrow for five wide-gap oxides (0.5), seven wide-gap halides (1.0), and copper(I) oxide and halides (0.9). Quantum ESPRESSO's atomic code gives that change in the potential, and VASP the levels. Our own scripts trim the change, add it to the PAW data, choose the shells and radii, and find the band edges.", "caveats": ["Its base functional and its rule for d shells were kept here partly because the alternatives overshot measured gaps further, and this crystal may have been among those compared."]}, "structure": {"cell": {"a": 9.126, "c": 9.696}, "sites": [["Tl", "4e", 0, 0, 0.3064], ["Tl", "8h", 0.1106, 0.3181, 0], ["Se", "2a", 0, 0, 0], ["I", "8g", 0.1632, 0.6632, 0.25]], "relaxed_in": "r²SCAN+rVV10", "starting_structure": "a measured one from the Crystallography Open Database"}, "values": {"band_gap_in_PBEsol-1/2_in_eV": 2.61, "excess_of_the_least_direct_gap_over_the_band_gap_in_PBEsol-1/2_in_eV": 0}, "notes_on_the_results": {"notes": ["Band gap in PBEsol-1/2, by VASP, on the structure that r²SCAN+rVV10 gave: 2.61 eV, direct, at Γ.", "In plain PBEsol, the valence top's projection on the atoms' orbitals is 39% Tl s, 28% Se p and 26% I p. Half an electron was taken from each of Tl 6s, Se 4p and I 5p.", "The radii were scanned on a coarser k-mesh, where plain PBEsol gives a gap of 1.30 eV. Each shell was scanned with the other kept shells corrected. With Tl 6s's potential cut off at 1.24, 1.44 and 1.69 Å, the gap is 2.53, 2.60 and 2.54 eV, against 2.24 without it, so 1.45 Å was taken, at the peak of a curve through those. With Se 4p's potential cut off at 1.81, 2.12 and 2.48 Å, the gap is 2.50, 2.60 and 2.50 eV, against 1.82 without it, so 2.13 Å was taken, at the peak of a curve through those. With I 5p's potential cut off at 1.78, 2.09 and 2.44 Å, the gap is 2.53, 2.60 and 2.54 eV, against 1.88 without it, so 2.09 Å was taken.", "With the correction, the projection is 37% Tl s, 37% Se p and 19% I p at the valence top, and 72% Tl p and 13% Se s at the conduction bottom. Spin–orbit coupling, which is left out, would lower a bottom of Tl p and narrow the gap.", "Band gap in r²SCAN+rVV10 itself, by our DFT code in the ground state: 1.67 eV, direct, at Γ."]}, "run_times": {"this_calculation": ["VASP, PBEsol-1/2 ground state and band-edge search, with the coarser runs that choose the correction (22 atoms, 3×3×3 k-mesh): 42 min on 16 vCPUs (AMD EPYC)."]}}